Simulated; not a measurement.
{"formula": "MgCr3(SO4)3(SeO4)3", "space_group": "P1", "property": "electric field gradients and quadrupole couplings", "method": {"name": "r²SCAN+U (U = 1 eV on Cr)", "program": "dft", "known_error": "In our tests on 74 crystals, none a known magnet or with a U, 83 quadrupole couplings lay typically 10% from the measured ones, but small ones can be far off, and in four salts with nearly degenerate d orbitals Fe's Mössbauer splittings were mostly 1.6 to 3 times too large."}, "notes": ["The gradients are for atoms at rest. Vzz is the tensor's principal value of largest size. A coupling is the size of eQVzz/h, for the isotope's tabulated quadrupole moment Q (Stone, IAEA, INDC(NDS)-0833, 2021). A site's number counts its element's sites in the structure's order.", "The gradients are those of the magnetic state, whose order, uneven filling of the orbitals or slight distortion can give a site a gradient or an asymmetry that the structure's symmetry forbids. Where it makes a site's atoms differ, the largest is given. An NQR line leaves out the hyperfine field of that order, which would split it.", "The remaining notes are on the crystal's structure and ground state.", "In our tests on oxides, the gap in r²SCAN with a U missed measured ones by 0.5 eV on average, and was about as often too wide as too narrow.", "r²SCAN+U can choose the wrong magnetic order, or give one to a crystal that really has none."], "caution": "Some of these results are doubtful; see the notes after them.", "values": {"sites": {"Mg": {"Vzz_1e21_V_per_m2": 0.65, "asymmetry": 0.96, "Vzz_axis": "towards a neighbouring O", "isotope": "25Mg", "quadrupole_coupling_size_MHz": 3.11, "highest_NQR_line_MHz": 0.828}, "Cr1": {"Vzz_1e21_V_per_m2": -1.47, "asymmetry": 0.76, "isotope": "53Cr", "quadrupole_coupling_size_MHz": 5.32, "highest_NQR_line_MHz": 2.91}, "Cr2": {"Vzz_1e21_V_per_m2": 6.64, "asymmetry": 0.54, "isotope": "53Cr", "quadrupole_coupling_size_MHz": 24.1, "highest_NQR_line_MHz": 12.6}, "Cr3": {"Vzz_1e21_V_per_m2": 1.13, "asymmetry": 0.91, "isotope": "53Cr", "quadrupole_coupling_size_MHz": 4.11, "highest_NQR_line_MHz": 2.33}, "Se1": {"Vzz_1e21_V_per_m2": 5.26, "asymmetry": 0.9}, "Se2": {"Vzz_1e21_V_per_m2": -4.47, "asymmetry": 0.4}, "Se3": {"Vzz_1e21_V_per_m2": -5.26, "asymmetry": 0.42}, "S1": {"Vzz_1e21_V_per_m2": 2.49, "asymmetry": 0.99, "isotope": "33S", "quadrupole_coupling_size_MHz": 4.18, "highest_NQR_line_MHz": 2.4}, "S2": {"Vzz_1e21_V_per_m2": 2.4, "asymmetry": 0.95, "isotope": "33S", "quadrupole_coupling_size_MHz": 4.03, "highest_NQR_line_MHz": 2.3}, "S3": {"Vzz_1e21_V_per_m2": -2.37, "asymmetry": 0.37, "isotope": "33S", "quadrupole_coupling_size_MHz": 3.98, "highest_NQR_line_MHz": 2.04}, "O1": {"Vzz_1e21_V_per_m2": 17.8, "asymmetry": 0.08, "isotope": "17O", "quadrupole_coupling_size_MHz": 11.0, "highest_NQR_line_MHz": 3.3}, "O2": {"Vzz_1e21_V_per_m2": 17.6, "asymmetry": 0.28, "isotope": "17O", "quadrupole_coupling_size_MHz": 10.9, "highest_NQR_line_MHz": 3.21}, "O3": {"Vzz_1e21_V_per_m2": 17.7, "asymmetry": 0.39, "isotope": "17O", "quadrupole_coupling_size_MHz": 11.0, "highest_NQR_line_MHz": 3.2}, "O4": {"Vzz_1e21_V_per_m2": 17.8, "asymmetry": 0.34, "isotope": "17O", "quadrupole_coupling_size_MHz": 11.0, "highest_NQR_line_MHz": 3.23}, "O5": {"Vzz_1e21_V_per_m2": 17.3, "asymmetry": 0.16, "isotope": "17O", "quadrupole_coupling_size_MHz": 10.7, "highest_NQR_line_MHz": 3.2}, "O6": {"Vzz_1e21_V_per_m2": 17.6, "asymmetry": 0.32, "isotope": "17O", "quadrupole_coupling_size_MHz": 10.9, "highest_NQR_line_MHz": 3.21}, "O7": {"Vzz_1e21_V_per_m2": 13.6, "asymmetry": 0.05, "isotope": "17O", "quadrupole_coupling_size_MHz": 8.44, "highest_NQR_line_MHz": 2.53}, "O8": {"Vzz_1e21_V_per_m2": 14.3, "asymmetry": 0.24, "isotope": "17O", "quadrupole_coupling_size_MHz": 8.86, "highest_NQR_line_MHz": 2.63}, "O9": {"Vzz_1e21_V_per_m2": 18.0, "asymmetry": 0.15, "isotope": "17O", "quadrupole_coupling_size_MHz": 11.1, "highest_NQR_line_MHz": 3.33}, "O10": {"Vzz_1e21_V_per_m2": 14.6, "asymmetry": 0.18, "isotope": "17O", "quadrupole_coupling_size_MHz": 9.04, "highest_NQR_line_MHz": 2.69}, "O11": {"Vzz_1e21_V_per_m2": 17.2, "asymmetry": 0.18, "isotope": "17O", "quadrupole_coupling_size_MHz": 10.6, "highest_NQR_line_MHz": 3.17}, "O12": {"Vzz_1e21_V_per_m2": 14.3, "asymmetry": 0.27, "isotope": "17O", "quadrupole_coupling_size_MHz": 8.85, "highest_NQR_line_MHz": 2.62}, "O13": {"Vzz_1e21_V_per_m2": 14.6, "asymmetry": 0.18, "isotope": "17O", "quadrupole_coupling_size_MHz": 9.05, "highest_NQR_line_MHz": 2.7}, "O14": {"Vzz_1e21_V_per_m2": 18.3, "asymmetry": 0.09, "isotope": "17O", "quadrupole_coupling_size_MHz": 11.3, "highest_NQR_line_MHz": 3.38}, "O15": {"Vzz_1e21_V_per_m2": 15.1, "asymmetry": 0.07, "isotope": "17O", "quadrupole_coupling_size_MHz": 9.34, "highest_NQR_line_MHz": 2.8}, "O16": {"Vzz_1e21_V_per_m2": 14.1, "asymmetry": 0.25, "isotope": "17O", "quadrupole_coupling_size_MHz": 8.73, "highest_NQR_line_MHz": 2.59}, "O17": {"Vzz_1e21_V_per_m2": 14.9, "asymmetry": 0.23, "isotope": "17O", "quadrupole_coupling_size_MHz": 9.24, "highest_NQR_line_MHz": 2.74}, "O18": {"Vzz_1e21_V_per_m2": 17.8, "asymmetry": 0.19, "isotope": "17O", "quadrupole_coupling_size_MHz": 11.0, "highest_NQR_line_MHz": 3.28}, "O19": {"Vzz_1e21_V_per_m2": 14.4, "asymmetry": 0.27, "isotope": "17O", "quadrupole_coupling_size_MHz": 8.93, "highest_NQR_line_MHz": 2.64}, "O20": {"Vzz_1e21_V_per_m2": 14.8, "asymmetry": 0.2, "isotope": "17O", "quadrupole_coupling_size_MHz": 9.16, "highest_NQR_line_MHz": 2.73}, "O21": {"Vzz_1e21_V_per_m2": 16.9, "asymmetry": 0.26, "isotope": "17O", "quadrupole_coupling_size_MHz": 10.4, "highest_NQR_line_MHz": 3.09}, "O22": {"Vzz_1e21_V_per_m2": 13.5, "asymmetry": 0.09, "isotope": "17O", "quadrupole_coupling_size_MHz": 8.37, "highest_NQR_line_MHz": 2.51}, "O23": {"Vzz_1e21_V_per_m2": 13.2, "asymmetry": 0.15, "isotope": "17O", "quadrupole_coupling_size_MHz": 8.17, "highest_NQR_line_MHz": 2.44}, "O24": {"Vzz_1e21_V_per_m2": 18.5, "asymmetry": 0.03, "isotope": "17O", "quadrupole_coupling_size_MHz": 11.4, "highest_NQR_line_MHz": 3.43}}}, "structure": {"cell": {"a": 8.305, "b": 8.326, "c": 8.826, "alpha": 90.43, "beta": 117.39, "gamma": 119.89}, "sites": [["Mg", "1a", -0.0032, 0.0017, 0.002], ["Cr", "1a", 0.5822, 0.7794, 0.3637], ["Cr", "1a", 0.5949, 0.2803, 0.8879], ["Cr", "1a", 0.9932, 0.481, 0.5064], ["Se", "1a", 0.0792, 0.6675, 0.1873], ["Se", "1a", 0.0795, 0.8808, 0.692], ["Se", "1a", 0.4979, 0.5927, 0.6883], ["S", "1a", 0.5172, 0.3979, 0.186], ["S", "1a", 0.7745, 0.095, 0.182], ["S", "1a", 0.7845, 0.1688, 0.6871], ["O", "1a", 0.0099, 0.8427, 0.8381], ["O", "1a", 0.1241, 0.6341, 0.3821], ["O", "1a", 0.1581, 0.7385, 0.6772], ["O", "1a", 0.2493, 0.4699, 0.6538], ["O", "1a", 0.2811, 0.1117, 0.7463], ["O", "1a", 0.3099, 0.7593, 0.1955], ["O", "1a", 0.3361, 0.1996, 0.1379], ["O", "1a", 0.4552, 0.5348, 0.1904], ["O", "1a", 0.4852, 0.604, 0.4971], ["O", "1a", 0.5824, 0.4245, 0.0496], ["O", "1a", 0.5934, 0.4534, 0.7478], ["O", "1a", 0.5995, 0.1081, 0.0321], ["O", "1a", 0.6227, 0.1424, 0.7352], ["O", "1a", 0.6523, 0.8011, 0.8392], ["O", "1a", 0.6543, 0.009, 0.5208], ["O", "1a", 0.6629, 0.8973, 0.1939], ["O", "1a", 0.7126, 0.456, 0.3622], ["O", "1a", 0.8849, 0.8485, 0.4939], ["O", "1a", 0.8741, 0.3585, 0.6537], ["O", "1a", 0.865, 0.2321, 0.3497], ["O", "1a", 0.9085, 0.4498, 0.0314], ["O", "1a", 0.9451, 0.1353, 0.15], ["O", "1a", 0.9604, 0.1639, 0.8312], ["O", "1a", 0.9984, 0.8114, 0.1497]], "relaxed_in": "r²SCAN+U (U = 1 eV on Cr)", "starting_structure": "a calculated one from the Materials Project"}, "ground_state": {"method": "r²SCAN+U", "program": "dft", "energy_above_hull_meV_per_atom": 10, "magnetic_order": "ferromagnetic"}, "notes_on_the_results": {"notes": ["Where the asymmetry is near 1, Vzz's sign and axis say little.", "The remaining notes are on the crystal's structure and ground state.", "The electrons with a U may settle in several states, and this is the lowest that a search found in this cell."]}, "run_times": {"this_property": ["r²SCAN+U single point with electric field gradients (34 atoms, 144 k-points, spin-polarised): 3.8 min on 16 vCPUs (AMD EPYC)."]}}